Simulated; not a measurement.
{"formula": "Ba2YGaTe5", "space_group": "Cmc2_1", "property": "point defect", "of": {"defect": "La on Ba's site", "site": ["Ba", "4a", 0, 0.1268, 0.3612]}, "method": {"name": "r²SCAN+rVV10 supercell at one k-point, searched from several starting structures in PBEsol, corrected for its size, and set against HSE06's band edges", "program": "VASP 6.6.1, with our DFT code for the band edges and the permittivity, and pydefect 0.10.1 for the correction", "known_error": "Twenty donors' levels were 0.15 eV from measured ones on average, but the seven deeper than 0.1 eV were 0.4 off and the worst 1.4; formation energies were 0.5 eV off for Schottky and Frenkel pairs, nearly all in halides, and a like calculation of neutral oxygen vacancies was 0.8 eV off."}, "notes": ["Charges from +1 to −1 were calculated, in a supercell of 54 atoms whose images lie 12.1 Å apart. There, at one mean-value k-point, away from Γ, VASP relaxed eleven defect structures with PBEsol, and then, with r²SCAN+rVV10, the best at each charge that the defect held. A relaxation stops, often at its first step in the second functional, once it is predicted to gain under 4 meV more in the first or 8 meV in the second, and that gain is counted. One that runs out of steps may have up to 50 meV left. The size correction (after Kumagai and Oba) uses a static permittivity of 13.4 to 14.4 by axis. Of two sites it is on the one that is lowest at a charge of +1, by 0.01 eV in PBEsol. Its other charges were started only there, and on another site its levels may differ.", "Only the nearest neighbours are listed, so longer bonds may be left out.", "The remaining notes are on the crystal's structure and ground state.", "Without spin–orbit coupling, a narrow gap in r²SCAN+rVV10 of a compound of Sb, Te, Hg or Tl can be too wide as well as too narrow.", "With spin–orbit coupling a gap in r²SCAN+rVV10 is usually too narrow, so it needn't be nearer the real one than the gap without."], "caution": "Some of these results are doubtful; see the notes after them.", "structure": {"cell": {"a": 4.467, "b": 20.16, "c": 14.149}, "sites": [["Ba", "4a", 0, 0.1215, 0], ["Ba", "4a", 0, 0.1268, 0.3612], ["Y", "4a", 0, 0.204, 0.6625], ["Ga", "4a", 0, 0.4405, 0.2609], ["Te", "4a", 0, 0.0439, 0.653], ["Te", "4a", 0, 0.2969, 0.0175], ["Te", "4a", 0, 0.3126, 0.3168], ["Te", "4a", 0, 0.3518, 0.6795], ["Te", "4a", 0, 0.4984, 0.9207]], "relaxed_in": "r²SCAN+rVV10", "starting_structure": "a measured one from the Crystallography Open Database"}, "values": {"host_band_gap_eV": 1.08, "stable_charges": [1, 0], "transition_levels": [{"charges": "+1/0", "above_valence_band_eV": 1.06, "below_conduction_band_eV": 0.02, "kind": "shallow donor"}], "formation_energy_with_fermi_level_at_valence_band_top_eV": {"+1": -0.8, "0": 0.27}, "formation_energy_with_fermi_level_in_mid_gap_eV": -0.26, "growth_for_these_energies": {"favours_the_defect": "most", "chemical_potentials_from_elements_at_0_K_eV": {"La": -3.8, "Ba": -3.6}, "in_equilibrium_with": ["solid BaY₂Te₄ from the Materials Project", "solid GaTe from the Materials Project", "solid BaLa₂Te₄ (structure by analogy)"]}}, "ground_state": {"method": "r²SCAN+rVV10", "program": "our DFT code", "energy_above_hull_meV_per_atom": 0, "magnetic_order": "none"}, "notes_on_the_results": {"notes": ["Aligned by the mean electrostatic potential, HSE06's valence-band top lies 0.23 eV below r²SCAN+rVV10's, and its conduction-band bottom 0.17 eV above r²SCAN+rVV10's, whose gap is 0.68 eV with the supercell's settings. These values leave out spin–orbit coupling, which narrows the ground state's gap by 0.23 eV. Unless it is said below, a deep level stays put while those edges move, so its depth changes by that edge's shift.", "The level (+1/0) is shallow: no deeper state of its electron was found by a search that began in PBEsol, and a hydrogen-like model with a calculated band mass of 0.23 free-electron masses binds it by roughly 0.016 eV.", "At a charge of +1, it has 7 Te at 3.27 to 3.72 Å, where Ba had 7 Te at 3.43 to 3.80 Å.", "Where La has a partly filled d or f shell, its levels are less sure, since r²SCAN misplaces such a shell. At a charge of −1 the extra electrons spread widely from each of the search's usual starting structures that settled in PBEsol, whose conduction band lies too low. So four distorted starting structures were relaxed again at a k-point where that band lies 0.70 eV higher. None gave a settled structure with those electrons localised in the gap. A DX centre isn't ruled out.", "With the Fermi level less than 0.80 eV above the valence-band top its energy is below zero, so it would form until it had pushed the Fermi level back."]}, "run_times": {"this_property": ["Our DFT code, r²SCAN single point (18 atoms, 20 k-points): 29 s on 4 vCPUs (AMD EPYC).", "Our DFT code, r²SCAN single point (18 atoms, 81 k-points): 22 s on 16 vCPUs (AMD EPYC).", "Our DFT code, r²SCAN single point with band energies, 2 runs (18 atoms, 40 k-points): 23 s (bands at 16 k-points) and 54 s (bands at 66 k-points) on 16 vCPUs (AMD EPYC).", "Our DFT code, r²SCAN single point with band energies (18 atoms, 40 k-points, bands at 4 k-points): 37 s on 4 vCPUs (AMD EPYC 9R45).", "Our DFT code, HSE06 single point with band energies (18 atoms, 24 k-points, bands at 1 k-point): 4.0 min on 32 vCPUs (AMD EPYC).", "Our DFT code, r²SCAN DFPT Γ-point phonons, permittivity and Born charges with their ground state (18 atoms, 81 k-points, further k-points of its own for the field's response): 16 s on one H100 GPU.", "pydefect, finite-size charge corrections, 10 runs: 1 to 4 s each on 4 vCPUs, summing to 22 s.", "Its runs, timed or not, include those on the perfect crystal, and any on an element, but not those behind its hull of competing phases."]}}